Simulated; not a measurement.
{"material": "amorphous SiO₂/largely crystalline HfO₂ with an oxide layer of 75% In and 25% La", "family": "dipole layers between amorphous silica and largely crystalline hafnia", "design": {"dopant": "La", "codopant": "In", "share": 75}, "added_cations_1e14_per_cm2": {"In": 5.44, "La": 1.81}, "method": "Learned potentials made this structure. NEP89 quenched the two films, and PET-MAD relaxed them, and then, with every mass set to 25 u, melted the middle of the stack at 5000 K, held it at 3200 K for 4.5 ps, cooled it to 1400 K in 9 ps and then to 100 K, and relaxed it. r²SCAN at 500 eV (PAW, Γ point, dipole correction) then relaxed it for up to 12 steps, towards 0.12 eV/Å. Atoms tagged 0 stayed where the potentials put them, and those tagged 2 moved as one body. The undoped stacks' and crystalline oxides' values were calculated beforehand in the DFT code, with the same PAW files. A threshold shift is the vacuum step of a blank, which is the same stack with a layer of HfO₂, less this stack's.", "check_against_measurements": "This method missed its check: for six elements, differences between mean shifts were 0.32 V off, where 0.25 was allowed and predicting no change gives 0.44. That supports a large change's direction, and not its size. The other quantities are unchecked. No measured shift was compared for In.", "limits": "There is no silicon channel, gate metal or fixed charge, and the layer was put at the interface by hand. The potentials have no explicit long-range electrostatics. PET-MAD's energies favour large dipoles more than r²SCAN's do, so it probably exaggerates differences between layers. The slab's free faces can set its gap. The melt's height is fixed by an assumed volume for each oxide, which the added thickness mostly repeats.", "note": "This is one small glass. Its step scatters from glass to glass by 0.6 to 1.2 V, depending on the layer, so only the mean of many is a prediction. A state's shares are as the DFT code divides it among the atoms, and another division would give other shares.", "zero_of_the_shifts": "The blank only adds HfO₂ to HfO₂, which should shift nothing, yet its vacuum step lies 0.26 ± 0.05 V from that of the stack with no layer, for an unknown cause. So the zero of these shifts is unsure by about that much, and those from the blank were mostly more negative than the measured ones. This layer's mean shift is negative from the blank and positive from the stack with no layer, so the calculation doesn't show which way it moves a threshold.", "threshold_shift_of_all_cells_V": {"mean": -0.252, "standard_error": 0.069, "cells": 127, "mean_from_the_stack_with_no_layer": 0.016}, "r2SCAN": {"vacuum_step_hafnia_less_silica_eV": -2.5, "slab_gap_eV": 2.667, "highest_filled_state_shares": {"Si": 0.03, "O": 0.95, "Hf": 0.0, "La": 0.0, "In": 0.02}, "lowest_empty_state_shares": {"Si": 0.01, "O": 0.53, "Hf": 0.12, "La": 0.01, "In": 0.33}, "threshold_shift_V": 1.027, "largest_force_left_eV_per_angstrom": 0.812, "dopants": {"In": {"effective_coordination_number": 4.63, "oxygen_bond_angstrom": 2.137, "share_of_its_oxygens_on_Si": 0.42, "share_of_its_oxygens_on_Hf": 0.54}, "La": {"effective_coordination_number": 5.36, "oxygen_bond_angstrom": 2.457, "share_of_its_oxygens_on_Si": 0.45, "share_of_its_oxygens_on_Hf": 0.45}}, "Si_O_Si_bridges": 38, "oxygens_on_one_Si": 20, "O_O_bonds": 0}, "structure_from_the_learned_potentials": {"cell_angstrom": [10.5, 10.5, 29.0], "elements": "Si Si O O O O O Si O O Si O O O Si O O O Si O O Si Si O O O O Si O O O O Si O Si O Si O Si O O O O O Si O Si Si Si O O Si Si O O O O O O Si O O O O O Si O Si Si O Si O O O O Hf O Hf Hf Hf O O O O O O Hf Hf Hf O O O Hf Hf Hf O O O O O Hf O O O O Hf Hf O O Hf O Hf O O O Hf Hf O O O Hf Hf O O Hf O Hf Hf O Hf O Hf O O O O O O O O O O O O La O O O In O O In In In O In O La O In O O O O", "tags": "00011101010000001100100100011011000111101101111110000000010110110001011022212212211211211212211211212222111122221212121212111122212211111111222211111111111111111111", "positions_angstrom": [[7.484, 8.54, 6.119], [7.099, 0.85, 6.108], [1.597, 6.34, 5.777], [5.922, 1.567, 11.947], [4.181, 6.204, 10.759], [8.978, 0.276, 11.544], [4.735, 9.194, 8.786], [10.044, 1.098, 16.488], [6.748, 2.186, 5.241], [10.176, 2.727, 11.548], [2.865, 2.581, 6.244], [6.34, 3.605, 7.352], [8.898, 7.745, 6.166], [1.711, 3.65, 5.807], [1.023, 4.974, 6.418], [5.766, 0.5, 7.007], [5.766, 4.529, 12.14], [6.321, 7.202, 12.185], [5.43, 6.338, 5.882], [4.28, 2.982, 5.604], [3.936, 1.176, 10.07], [6.027, 9.98, 8.258], [9.657, 0.68, 7.938], [10.11, 4.512, 9.75], [5.428, 6.012, 7.498], [2.886, 7.628, 7.734], [1.308, 4.886, 8.02], [4.567, 3.605, 15.841], [1.194, 6.494, 10.327], [9.919, 5.189, 6.226], [6.397, 0.304, 9.615], [8.778, 4.782, 16.528], [6.574, 5.019, 8.134], [10.076, 2.051, 8.732], [5.82, 3.424, 5.811], [1.737, 2.729, 10.035], [5.282, 0.594, 10.819], [4.173, 3.812, 17.411], [1.436, 7.941, 10.981], [6.456, 7.503, 5.453], [5.027, 9.754, 11.765], [8.071, 8.519, 10.644], [7.07, 8.876, 7.667], [2.099, 7.848, 12.447], [5.067, 4.879, 10.689], [6.405, 4.953, 9.717], [7.758, 7.958, 12.113], [4.92, 6.644, 15.146], [9.278, 9.606, 10.525], [3.097, 2.569, 7.843], [2.08, 8.963, 5.647], [1.762, 10.338, 6.478], [2.645, 7.499, 6.129], [8.332, 1.097, 7.127], [2.472, 10.2, 7.922], [7.482, 9.965, 5.307], [10.321, 6.966, 8.177], [2.618, 8.71, 10.15], [4.007, 6.961, 5.44], [0.468, 5.737, 9.117], [9.921, 9.048, 19.191], [2.395, 1.121, 5.723], [9.436, 9.983, 8.975], [4.162, 3.72, 10.024], [0.201, 0.15, 6.807], [9.241, 6.435, 7.056], [7.943, 5.784, 7.747], [0.118, 2.956, 10.027], [3.154, 8.936, 8.655], [0.134, 8.857, 11.026], [3.229, 2.537, 9.47], [5.884, 4.93, 5.155], [5.53, 4.169, 21.829], [5.533, 7.67, 21.822], [8.058, 0.676, 22.023], [8.29, 8.042, 19.656], [8.055, 7.674, 22.02], [4.274, 0.669, 23.406], [0.508, 0.57, 19.609], [9.524, 4.172, 23.418], [2.804, 7.666, 22.013], [8.657, 1.88, 16.877], [6.971, 6.262, 20.06], [0.283, 0.682, 21.825], [1.575, 5.88, 20.272], [4.172, 5.694, 19.166], [4.275, 4.167, 23.412], [8.123, 5.395, 18.31], [0.939, 7.669, 19.533], [5.564, 2.421, 23.786], [8.671, 6.668, 12.499], [0.28, 4.169, 21.835], [9.524, 7.672, 23.407], [8.036, 3.064, 15.292], [7.165, 5.502, 13.086], [3.124, 2.415, 23.841], [7.683, 7.456, 17.856], [3.535, 2.551, 15.175], [0.316, 9.424, 23.769], [9.811, 10.139, 15.906], [1.692, 9.42, 22.302], [0.282, 7.668, 21.824], [2.808, 0.672, 22.016], [3.125, 9.417, 23.827], [10.011, 7.488, 14.958], [7.819, 2.157, 18.744], [4.993, 3.81, 19.403], [9.677, 6.389, 19.34], [8.374, 5.927, 23.84], [9.527, 0.673, 23.409], [5.535, 0.679, 21.827], [1.688, 2.419, 22.315], [1.975, 7.388, 17.912], [5.564, 9.42, 23.774], [4.226, 5.144, 15.34], [6.94, 5.922, 22.311], [2.066, 1.263, 15.379], [8.056, 4.173, 22.032], [1.682, 5.882, 15.552], [3.126, 5.922, 23.837], [2.795, 5.675, 17.26], [6.943, 9.424, 22.31], [6.669, 3.992, 18.277], [8.714, 4.423, 13.989], [5.278, 0.54, 19.716], [0.165, 2.178, 15.391], [4.273, 7.667, 23.401], [1.688, 5.917, 22.314], [8.377, 9.423, 23.838], [0.514, 4.229, 19.664], [0.314, 5.924, 23.786], [6.94, 2.423, 22.317], [4.061, 2.077, 19.562], [8.226, 1.543, 14.06], [6.529, 2.368, 20.264], [9.14, 1.022, 19.533], [6.132, 9.937, 15.321], [4.609, 7.294, 16.625], [6.858, 9.337, 20.205], [6.101, 3.266, 15.436], [8.376, 2.422, 23.845], [5.564, 5.921, 23.778], [0.316, 2.419, 23.788], [2.804, 4.168, 22.029], [8.121, 8.582, 15.648], [0.777, 1.024, 17.574], [1.443, 4.462, 17.957], [7.807, 9.06, 13.309], [6.59, 0.272, 13.354], [1.255, 2.409, 20.141], [2.888, 10.08, 15.986], [4.721, 9.461, 16.72], [10.208, 5.482, 15.16], [5.124, 7.439, 19.678], [1.708, 9.468, 20.182], [4.284, 7.83, 11.957], [6.498, 6.388, 14.811], [1.654, 8.294, 14.69], [6.347, 0.868, 18.126], [10.075, 1.266, 12.925], [4.54, 9.274, 18.834], [1.357, 0.429, 13.772], [4.109, 7.547, 14.101], [9.128, 3.8, 19.143]]}, "structure_after_r2SCAN": {"cell_angstrom": [10.5, 10.5, 29.0], "elements": "Si Si O O O O O Si O O Si O O O Si O O O Si O O Si Si O O O O Si O O O O Si O Si O Si O Si O O O O O Si O Si Si Si O O Si Si O O O O O O Si O O O O O Si O Si Si O Si O O O O Hf O Hf Hf Hf O O O O O O Hf Hf Hf O O O Hf Hf Hf O O O O O Hf O O O O Hf Hf O O Hf O Hf O O O Hf Hf O O O Hf Hf O O Hf O Hf Hf O Hf O Hf O O O O O O O O O O O O La O O O In O O In In In O In O La O In O O O O", "tags": "00011101010000001100100100011011000111101101111110000000010110110001011022212212211211211212211211212222111122221212121212111122212211111111222211111111111111111111", "positions_angstrom": [[7.484, 8.54, 6.119], [7.099, 0.85, 6.108], [1.597, 6.34, 5.777], [5.965, 1.493, 11.954], [4.142, 6.202, 10.756], [8.692, 0.098, 11.384], [4.735, 9.194, 8.786], [10.383, 0.724, 16.198], [6.748, 2.186, 5.241], [10.059, 2.658, 11.44], [2.865, 2.581, 6.244], [6.34, 3.605, 7.352], [8.898, 7.745, 6.166], [1.711, 3.65, 5.807], [1.023, 4.974, 6.418], [5.766, 0.5, 7.007], [5.615, 4.425, 12.123], [6.419, 7.008, 12.106], [5.43, 6.338, 5.882], [4.28, 2.982, 5.604], [3.932, 1.185, 10.097], [6.027, 9.98, 8.258], [9.657, 0.68, 7.938], [10.127, 4.536, 9.75], [5.428, 6.012, 7.498], [2.886, 7.628, 7.734], [1.308, 4.886, 8.02], [4.67, 3.458, 15.488], [1.159, 6.546, 10.344], [9.919, 5.189, 6.226], [6.406, 0.304, 9.603], [8.946, 4.309, 16.268], [6.574, 5.019, 8.134], [10.076, 2.051, 8.732], [5.82, 3.424, 5.811], [1.724, 2.717, 10.052], [5.287, 0.586, 10.802], [4.125, 3.238, 17.035], [1.462, 7.98, 11.011], [6.456, 7.503, 5.453], [5.116, 9.681, 11.705], [8.229, 8.173, 10.496], [7.07, 8.876, 7.667], [2.118, 7.834, 12.481], [5.016, 4.87, 10.657], [6.378, 4.956, 9.722], [7.926, 7.607, 11.975], [5.137, 6.621, 15.192], [9.243, 9.441, 10.413], [3.097, 2.569, 7.843], [2.08, 8.963, 5.647], [1.762, 10.338, 6.478], [2.645, 7.499, 6.129], [8.332, 1.097, 7.127], [2.472, 10.2, 7.922], [7.482, 9.965, 5.307], [10.321, 6.966, 8.177], [2.635, 8.719, 10.16], [4.007, 6.961, 5.44], [0.482, 5.758, 9.116], [9.82, 8.509, 18.886], [2.395, 1.121, 5.723], [9.449, 9.928, 8.917], [4.117, 3.741, 9.962], [0.201, 0.15, 6.807], [9.241, 6.435, 7.056], [7.943, 5.784, 7.747], [0.112, 2.975, 9.979], [3.154, 8.936, 8.655], [0.173, 8.957, 11.048], [3.21, 2.527, 9.46], [5.884, 4.93, 5.155], [5.378, 3.665, 21.524], [5.381, 7.166, 21.517], [7.906, 0.172, 21.718], [8.217, 7.492, 19.423], [7.903, 7.17, 21.715], [4.122, 0.165, 23.101], [0.308, 0.006, 19.386], [9.372, 3.668, 23.113], [2.652, 7.162, 21.708], [8.872, 1.38, 16.533], [6.848, 5.735, 19.71], [0.131, 0.178, 21.52], [1.502, 5.369, 19.948], [4.139, 5.286, 18.677], [4.123, 3.663, 23.107], [8.109, 4.915, 17.963], [0.87, 7.145, 19.192], [5.412, 1.917, 23.481], [8.75, 6.264, 12.348], [0.128, 3.666, 21.53], [9.372, 7.169, 23.102], [8.114, 2.712, 15.066], [7.144, 5.235, 12.993], [2.972, 1.911, 23.536], [7.729, 6.975, 17.576], [3.685, 2.669, 14.487], [0.164, 8.92, 23.464], [10.303, 9.814, 15.425], [1.54, 8.916, 21.997], [0.13, 7.164, 21.519], [2.656, 0.169, 21.711], [2.973, 8.913, 23.522], [10.09, 7.137, 14.92], [7.781, 1.624, 18.34], [4.985, 3.415, 18.991], [9.616, 5.838, 19.1], [8.222, 5.424, 23.535], [9.375, 0.17, 23.104], [5.383, 0.176, 21.522], [1.536, 1.916, 22.01], [1.89, 6.891, 17.528], [5.411, 8.917, 23.469], [4.405, 5.133, 15.482], [6.788, 5.418, 22.006], [2.391, 1.162, 14.55], [7.903, 3.669, 21.727], [1.719, 5.373, 15.214], [2.973, 5.418, 23.532], [2.63, 5.07, 16.996], [6.79, 8.92, 22.005], [6.658, 3.494, 17.843], [8.718, 4.063, 13.748], [5.12, 0.184, 19.454], [0.659, 1.864, 15.299], [4.121, 7.163, 23.096], [1.536, 5.413, 22.009], [8.225, 8.919, 23.533], [0.397, 3.69, 19.383], [0.162, 5.42, 23.481], [6.788, 1.92, 22.012], [3.976, 1.748, 19.286], [8.505, 1.24, 13.85], [6.495, 1.88, 19.895], [8.911, 0.431, 19.263], [6.428, 9.799, 15.01], [5.093, 7.449, 16.616], [6.738, 8.796, 19.867], [6.209, 3.145, 15.091], [8.224, 1.918, 23.54], [5.412, 5.417, 23.473], [0.164, 1.915, 23.484], [2.652, 3.665, 21.724], [8.302, 8.404, 15.501], [0.701, 0.508, 17.564], [1.308, 3.879, 17.655], [8.098, 8.718, 13.146], [6.939, -0.001, 12.977], [1.1, 1.892, 19.905], [3.145, 10.118, 15.521], [4.984, 9.614, 16.468], [10.228, 5.139, 14.758], [5.111, 7.106, 19.068], [1.573, 8.922, 19.904], [4.366, 7.773, 11.995], [6.649, 6.223, 14.718], [1.736, 8.01, 14.803], [6.159, 0.402, 17.716], [10.154, 0.995, 12.516], [4.337, 9.042, 18.614], [1.544, 0.403, 13.019], [4.208, 7.405, 14.124], [9.021, 3.256, 18.848]]}, "run_times": ["melt and quench of 2 cells with the learned potential PET-MAD, 64 runs (164 atoms): 2,007 to 5,425 s each on 4 vCPUs (AMD EPYC, Intel Xeon).", "r²SCAN relaxation, 127 runs (164 atoms): 134 to 1,088 s each on 16 vCPUs (AMD EPYC, Intel Xeon).", "HSE06 single point, 4 runs (164 atoms): 428 to 749 s each on 16 vCPUs (AMD EPYC)."]}